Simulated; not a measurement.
{"formula": "ScMn2B4", "space_group": "Immm", "property": "relaxed structure and formation energy", "method": {"name": "r²SCAN", "program": "dft", "known_error": "On magnetic metals in our tests, it missed measured formation enthalpies by 0.08 eV per atom and volumes by 2% on average. Its competing phases and elements may have used any of our builds. Put on one zero, their energies agreed within 0.13 meV per atom in nine of ten, but about one magnetic run in fifty ended in another state."}, "notes": ["A learned potential took the relaxation's first steps, and DFT finished it. No distortion of lower symmetry was looked for, except any that an order of spins or orbitals brings, so the crystal may be unstable against one.", "The hull is built from a list of measured and predicted phases of these elements, in the same method. Most of those were relaxed by a learned potential and then loosely by DFT, which in a few left the potential's cell as it was.", "In our tests the cohesive energies of 22 transition metals missed by 0.4 eV per atom on average, and a compound carries its elements' errors in proportion.", "The states at the Fermi level are averaged over about 0.1 eV.", "A label such as B1 counts that element's sites, in the structure's order.", "The formation energy is relative to hcp Sc (ferromagnetic in r²SCAN, unlike the real metal; the moments lower that metal by about 40 meV per Sc atom), antiferromagnetic δ-Mn (lower in r²SCAN than its usual form) and α-rhombohedral B.", "Our list of phases has no other structure of this formula, so none was compared.", "r²SCAN can give a metal moments that are too large, or that the real one lacks, and can choose the wrong order."], "values": {"formation_energy_eV_per_atom": -0.59, "energy_above_hull_meV_per_atom": 64, "cohesive_energy_eV_per_atom": 5.63, "band_gap_eV": 0.0, "states_at_fermi_level_per_eV_per_atom": 0.28, "unenhanced_sommerfeld_coefficient_mJ_per_K2_per_mol_of_atoms": 0.66, "density_g_per_cm3": 5.12, "volume_Å3_per_atom": 9.18, "magnetic_order": "antiferromagnetic", "kind_of_order_is_decided_in_this_method": true, "net_moment_μB_per_formula_unit": 0.0, "dimensions_of_bonding": 3, "is_polar": false, "nearest_neighbours_Å": {"B–B": 1.78, "Mn–B": 2.17, "Sc–B": 2.42}, "neighbours": {"Sc": "12 B (8 at 2.42 and 4 at 2.48 Å), 4 Mn at 2.88 Å and 4 Sc (2 at 3.04 and 2 at 3.26 Å)", "Mn": "7 B (1 at 2.17, 2 at 2.21 and 4 at 2.30 Å), 6 Mn (4 at 2.75 and 2 at 3.04 Å) and 2 Sc at 2.88 Å", "B1": "3 B (2 at 1.78 and 1 at 1.89 Å), 2 Mn at 2.21 Å and 4 Sc at 2.42 Å", "B2": "2 B at 1.78 Å (117° apart), 5 Mn (1 at 2.17 and 4 at 2.30 Å) and 2 Sc at 2.48 Å"}, "lowest_mixture_of_other_formulas": [{"formula": "MnB", "space_group": "Pnma", "share_of_atoms": 0.571, "formation_energy_eV_per_atom": -0.468, "structure_is_from": "the Materials Project"}, {"formula": "ScB2", "space_group": "P6/mmm", "share_of_atoms": 0.429, "formation_energy_eV_per_atom": -0.903, "structure_is_from": "the Materials Project"}], "energy_above_that_mixture_meV_per_atom": 64}, "structure": {"cell": {"a": 3.037, "b": 3.257, "c": 12.985}, "sites": [["Sc", "2a", 0, 0, 0], ["Mn", "4j", 0.5, 0, 0.1882], ["B", "4i", 0, 0, 0.4272], ["B", "4j", 0.5, 0, 0.3555]], "relaxed_in": "r²SCAN", "before_relaxation": {"source": "a calculated one from the Alexandria database", "space_group": "Immm", "cell": {"a": 3.025, "b": 3.219, "c": 12.987}, "sites": [["Sc", "2a", 0, 0, 0], ["Mn", "4j", 0.5, 0, 0.1877], ["B", "4i", 0, 0, 0.426], ["B", "4j", 0.5, 0, 0.3537]]}}, "notes_on_the_results": {"notes": ["Its electrons could fill whole bands, but these overlap the next by at least 1.25 eV."]}, "run_times": {"relaxation_and_ground_state": ["The learned potential PET-OMat, first guess at the structure, which DFT may not use (7 atoms): 8 s on 4 vCPUs (AMD EPYC).", "r²SCAN single point, 10 runs: from 7 s (7 atoms, 144 k-points, spin-polarised) to 25 s (14 atoms, 256 k-points, spin-polarised, light settings) on 4 vCPUs (AMD EPYC), summing to 2.4 min.", "r²SCAN single point, 11 runs (spin-polarised): from 8 s (14 atoms, 256 k-points, light settings) to 17 s (14 atoms, 810 k-points) on 16 vCPUs (AMD EPYC), summing to 1.9 min.", "r²SCAN relaxation, 3 runs (spin-polarised): from 11 s (7 atoms, 576 k-points, 8 steps) to 20 s (14 atoms, 288 k-points, 7 steps) on 16 vCPUs (AMD EPYC), summing to 49 s.", "r²SCAN single point with band energies (14 atoms, 810 k-points, bands at 315 k-points, spin-polarised): 27 s on 16 vCPUs (AMD EPYC).", "Together these used 60 vCPU-minutes."]}}